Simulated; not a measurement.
{"formula": "La8RuAg2", "space_group": "C2/m", "property": "orbital make-up of the electronic states", "method": {"name": "r²SCAN, with Löwdin's projections of the states", "program": "our DFT code", "known_error": "In our tests on 61 crystals, our DFT code and VASP agreed within 0.05 eV on a centre and 1 point on a share nine times in ten, but another choice of orbitals often changes a share by 10 to 60% of itself, and typically moves a centre by 0.1 eV, or by 0.3 for an early metal's d and 0.7 for a metal's p."}, "notes": ["Our DFT code projects the states on free atoms' orbitals, made orthogonal by Löwdin's method, and our own script averages over energy, so counts and shares are approximate.", "A shell's centre is the mean energy of the middle 80% of its filled states, over all its element's atoms, and its marks are the means around their 10% and 90% points. Its count includes its share of the bonds, so a formally empty shell has one too.", "Energies are from the Fermi level, and states are counted down to −12 eV, or −17 for La 5d. A shell may have gaps between its marks, so its centre is a mean and needn't be a level. Weight in a distant band can pull a mark far out, and the centre too.", "Densities of states are of both spins, and are converged to about 5%, except beside narrow peaks and in dips. Those at the Fermi level are averaged over about 0.1 eV, so beside a steep edge they take in its tail.", "The rest of the states lies in shells that aren't named, such as most elements' outer s, or in no orbital, as between the atoms. Most metals' empty p shells aren't projected on, so their neighbours' counts and shares take in part of that weight.", "The d shell of La is wide enough to take in part of the neighbours' states, so its weight in the filled states and at the Fermi level can be too high.", "The f shell of La is empty in the free atom, so its count is mixed in from other states, and its weight in the filled states and at the Fermi level depends much on the projection."], "caution": "The crystal's structure or ground state is in some doubt; see the notes after the results.", "values": {"filled_shells": {"La 5d": {"electrons_per_atom": 2.3, "centre_eV": -1.22, "lower_mark_eV": -3.1, "upper_mark_eV": -0.2}, "La 4f": {"electrons_per_atom": 0.1, "centre_eV": -1.15, "lower_mark_eV": -3.3, "upper_mark_eV": -0.1}, "Ru 4d": {"electrons_per_atom": 7.3, "centre_eV": -2.16, "lower_mark_eV": -2.6, "upper_mark_eV": -1.2}, "Ag 4d": {"electrons_per_atom": 9.7, "centre_eV": -5.11, "lower_mark_eV": -5.2, "upper_mark_eV": -5.0}}, "states_at_the_fermi_level_per_eV_per_atom": 1.07, "mean_states_per_eV_per_atom_in_ranges_from_the_fermi_level": {"−1.5 to 0 eV": 1.05, "−0.3 to 0 eV": 1.0, "0 to 0.3 eV": 1.19, "0 to 1.5 eV": 1.43}, "shares_at_the_fermi_level_percent": {"La 5d": 73, "La 4f": 8, "Ru 4d": 3, "Ag 4d": 1, "the rest": 15}, "states_at_the_fermi_level_per_eV_per_atom_of_its_element": {"La 5d": 1.08, "La 4f": 0.11, "Ru 4d": 0.38, "Ag 4d": 0.06}}, "structure": {"cell": {"a": 18.663, "b": 5.025, "c": 7.402, "beta": 91.87}, "sites": [["La", "4i", 0.0889, 0, 0.4764], ["La", "4i", 0.143, 0, -0.0028], ["La", "4i", 0.2858, 0, 0.6684], ["La", "4i", 0.4913, 0, 0.2255], ["Ru", "2a", 0, 0, 0], ["Ag", "4i", 0.316, 0, 0.2545]], "relaxed_in": "r²SCAN", "starting_structure": "a calculated one from the Alexandria database"}, "ground_state": {"method": "r²SCAN", "program": "our DFT code", "energy_above_hull_meV_per_atom": 45, "magnetic_order": "none", "kind_of_order_is_decided_in_this_method": false}, "notes_on_the_results": {"notes": ["Within 1.5 eV of the Fermi level the density of states, per eV and atom and averaged over about 0.1 eV, is highest (2.30) at the upper end of that range. Within 1.5 eV of the Fermi level it is lowest (0.84) at the lower end of that range.", "The remaining notes are on the crystal's structure and ground state.", "The magnetic order is undecided, since the lowest states are too close to rank with confidence."]}, "run_times": {"this_property": ["Our DFT code, r²SCAN single point with density of states (11 atoms, 320 k-points, 1,764-point k-mesh for the density of states): 89 s on 16 vCPUs (AMD EPYC)."]}}